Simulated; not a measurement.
{"formula": "Tl3IBr2", "space_group": "Immm", "property": "spin–orbit splittings at the band edges", "method": {"name": "r²SCAN with spin–orbit coupling", "program": "dft", "known_error": "In our tests on 11 semiconductors with no atom heavier than tellurium, r²SCAN's split-off energies were typically 5% under the measured ones (in Carrier and Wei, arXiv:cond-mat/0403409), while its gaps are usually too narrow, and its spin splittings have had only one test against measurement (Sakano et al., arXiv:1205.3005)."}, "notes": ["The bands, and so the gap, were made self-consistent with spin–orbit coupling, with no atom moved.", "The crystal has an inversion, which with time reversal keeps every level twofold, so no band's spins are split.", "Coordinates of k are in the reciprocal axes of the conventional cell.", "The remaining notes are on the crystal's structure and ground state.", "Without spin–orbit coupling, the gap in r²SCAN+rVV10 of a halide of Tl or Pb is typically about 10% too narrow.", "With spin–orbit coupling a gap in r²SCAN+rVV10 is usually too narrow, so it needn't be nearer the real one than the gap without."], "caution": "The crystal's structure or ground state is in some doubt; see the notes after the results.", "structure": {"cell": {"a": 4.763, "b": 6.744, "c": 14.189}, "sites": [["Tl", "2a", 0, 0, 0], ["Tl", "4i", 0, 0, 0.3217], ["I", "2d", 0.5, 0, 0.5], ["Br", "4j", 0.5, 0, 0.1627]], "relaxed_in": "r²SCAN+rVV10", "starting_structure": "a calculated one from the Alexandria database"}, "values": {"r²SCAN_gap_without_the_coupling_eV": 2.24, "r²SCAN_gap_with_the_coupling_eV": 1.96, "valence_top_at": "zone-boundary point k = (0.5, 0.5, 0)", "conduction_bottom_at": "zone-boundary point k = (0, 0.5, 0.5)", "valence_spin_splitting_meV": 0, "valence_spin_splitting_coefficient_α_eV_Å": 0, "conduction_spin_splitting_meV": 0, "conduction_spin_splitting_coefficient_α_eV_Å": 0}, "ground_state": {"method": "r²SCAN+rVV10", "program": "dft", "energy_above_hull_meV_per_atom": 36, "magnetic_order": "none"}, "notes_on_the_results": {"notes": ["Without the coupling, neither edge is a threefold level that lies clear of the other bands, so no split-off energy is given.", "The remaining notes are on the crystal's structure and ground state.", "Another structure of this formula, one built by analogy with a form of K₃IBr₂, in space group P-3m1, lies 6 meV per atom below the crystal."]}, "run_times": {"this_property": ["r²SCAN single point, 2 runs (6 atoms): 11 s (48 k-points) and 26 s (200 k-points) on 4 vCPUs (Intel Xeon).", "r²SCAN single point with band energies, 2 runs (6 atoms, 48 k-points): 19 s (bands at 34 k-points) and 23 s (bands at 63 k-points) on 4 vCPUs (Intel Xeon).", "r²SCAN+SOC single point with band energies (6 atoms, 48 k-points, with a search for the band edges over many further k-points): 12 s on 16 vCPUs (Intel Xeon).", "Together these used 8.5 vCPU-minutes."]}}